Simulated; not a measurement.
{"property": "migration barrier of a dopant or an impurity", "host": "InP", "host_structure": "zinc-blende", "guest": "Mn", "defect": "interstitial Mn", "charge": 2, "unpaired_electrons": 5, "choice_of_charge": "A rough first look in r²SCAN tried the charges +3, +2, +1 and 0, and set aside +3 and 0, for which it had no lowest form that held its carriers. This one was taken as the lowest of the rest over part of the gap. It needn't be the stable one at a given Fermi level.", "definition": "The highest point of the lowest path that was found on which the guest can travel without end in at least one direction, counted from the defect's lowest form (a form is a relaxed local minimum), at a fixed charge and spin. As for diffusion in equilibrium, the path needn't pass through that form, though a guest that starts there has to get out of it first. The guest may take a host atom's site while that atom stays beside it (within 3.3 Å for the lowest form, unless the path has a lower one, and about 4.7 Å on the way, or 0.3 Å more in the larger cell). It leaves out the energy to form the defect, and any trapping at others.", "method": "Plane-wave PAW DFT in our DFT code, on the host's r²SCAN lattice, with the supercell fixed and all atoms free. Forms were relaxed from many starts and joined by climbing-image elastic bands, in r²SCAN at 420 eV, in 64 sites with 2×2×2 k-points. The search then went on from its low forms and hops in 216 sites with one mean-value k-point. In all it took 43 relaxations and 11 bands in r²SCAN. r²SCAN's barrier is from single points on the deciding structures, at 520 eV with 2×2×2 k-points. HSE06's adds to each of those the change from r²SCAN to HSE06 in the 64-site cell, where both relaxed the forms and the bands. HSE06 had no search of its own. The number of unpaired electrons was held, and a path on which it changes could be lower. A charged cell has a uniform background, and no correction, which would nearly cancel in a barrier. There is no zero-point, thermal, spin–orbit or added dispersion term.", "known_errors": "Against measured barriers of interstitials, r²SCAN missed 13 in covalent semiconductors, mostly silicon, by 0.11 eV on average (at worst 0.75 too low); 5 of H, Li and He in TiO₂, SnO₂ and In₂O₃ by 0.42 eV on average (at worst 1.15 too low); and 10 loosely measured ones, most in nitrides, by 0.43 eV on average (at worst 1.15 too low). HSE06 did about as well. None was of a halogen or in HfO₂, ZrO₂ or Al₂O₃, and a measured barrier can include trapping or be along a harder direction. The search can miss a lower form or path. A second one, with other random starts and twice the effort, moved 3 of 97 barriers by over 0.1 eV. VASP, on the same structures, came within 0.02 eV of 18 r²SCAN barriers of closed-shell defects in hosts with a gap, on average, and 0.11 at worst.", "migration_barrier_eV": {"r2SCAN": 1.0, "HSE06": 0.98}, "r2SCAN_barrier_is_for_travel": "in all three dimensions", "directions": {"about": "These are r²SCAN's as relaxed, and those by extent count from form A. Directions and planes are in the conventional cell, and stand for their equivalents, which together may span more dimensions than one path does. All but the lowest had a lighter search, and so are upper bounds.", "r2SCAN_barriers_by_extent_of_travel_eV": {"in all three dimensions": 1.0}}, "path": {"about": "Structures and energies here are r²SCAN's as relaxed, before the final single points, and energies count from form A. A letter stands for all of a form's copies by symmetry, and a hop may be taken either way. Up to five of the lowest forms are listed, with those on the path. Other atoms than those named may lie well off their sites.", "forms": {"A": {"r2SCAN_energy_eV": 0.0, "is": "Mn between the sites. Nearest to the guest are 4 P at 2.50 to 2.51 Å and 6 In at 3.10 to 3.11 Å."}, "B": {"r2SCAN_energy_eV": 1.0, "is": "Mn between the sites. Nearest to the guest are 6 P at 2.78 to 2.97 Å and 4 In at 2.80 to 2.87 Å."}}, "hops": [{"hop": 1, "between": ["A", "B"], "largest_moves": "Mn by 2.5 Å", "r2SCAN_energies_along_it_eV": [0.0, 0.23, 0.72, 0.92, 0.99, 1.0], "is_the_highest": true}], "a_sequence_of_hops_that_repeats": [1, 1], "at_the_highest_saddle": "Nearest to the guest are 6 P at 2.78 to 2.97 Å and 4 In at 2.80 to 2.87 Å."}, "r2SCAN_as_relaxed_by_sites_in_the_supercell_eV": {"64": 0.99, "216": 1.0, "64, for the larger cell's form and saddle": 1.0}, "structures": {"about": "The cells are the host's r²SCAN ones. The atoms are those within 4.5 Å of the guest, in Å from it, as r²SCAN relaxed them. The saddle needn't lie beside the lowest form.", "space_group": "F-43m (216)", "conventional_cell_ang": [[5.907, 0.0, 0.0], [0.0, 5.907, 0.0], [0.0, 0.0, 5.907]], "supercell_ang": [[0.0, -17.722, 0.0], [-17.722, 0.0, 0.0], [0.0, 0.0, -17.722]], "lowest_form": ["Mn 0.00 0.00 0.00", "P -1.45 -1.44 1.44", "P 1.45 -1.45 -1.45", "P 1.45 1.45 1.44", "P -1.44 1.45 -1.45", "In 0.00 0.00 3.10", "In 0.00 -3.10 0.00", "In -3.10 0.00 -0.01", "In 3.10 0.00 0.00", "In 0.01 3.10 0.00", "In 0.00 0.00 -3.10"], "highest_saddle": ["Mn 0.00 0.00 0.00", "P -0.04 2.78 -0.04", "In -1.70 1.56 1.60", "In 1.60 1.55 -1.70", "P -0.04 -0.08 2.82", "In 1.58 -1.73 1.58", "P 2.82 -0.08 -0.04", "In -1.64 -1.69 -1.64", "P -2.92 -0.07 -0.03", "P -0.03 -0.07 -2.92", "P -0.04 -2.97 -0.04"]}, "warnings_in_any_run_including_those_set_aside": {"cutoff_below_recommended": "The cutoff of 420 eV is below the recommended 500 eV.", "changed_orbitals": "An atom's p, d or f electrons moved to other orbitals or atoms between two SCF runs.", "barrier_in_doubt": "The path is highest at an end point, so it has no barrier, to the accuracy of force_tolerance."}, "run_times": ["a first look at one charge, with several r²SCAN relaxations side by side, in our DFT code (65 atoms): 2,439 s on 16 vCPUs (AMD EPYC).", "a stretch of the search, which is many r²SCAN relaxations and elastic bands, in our DFT code (65 atoms): 4,950 s on 16 vCPUs (AMD EPYC).", "r²SCAN single point, in our DFT code, 2 runs (65 atoms): 146 to 256 s each on 16 vCPUs (AMD EPYC).", "a stretch of the search, which is many r²SCAN relaxations and elastic bands, in our DFT code (217 atoms): 4,242 s on 32 vCPUs (Intel Xeon).", "r²SCAN single point, at the higher cutoff and on the finer mesh, in our DFT code, 2 runs (217 atoms): 407 to 467 s each on 32 vCPUs (AMD EPYC).", "relaxations in r²SCAN and then in HSE06, in our DFT code (65 atoms): 495 s on 16 vCPUs (AMD EPYC).", "elastic bands in r²SCAN and then in HSE06, with their ends' relaxations, in our DFT code (65 atoms): 867 s on 32 vCPUs (AMD EPYC).", "HSE06 single point, in our DFT code (65 atoms): 376 s on 16 vCPUs (AMD EPYC)."]}